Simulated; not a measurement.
{"formula": "TiIr6Zn5", "space_group": "Immm", "property": "relaxed structure and formation energy", "method": {"name": "r²SCAN", "program": "our DFT code", "known_error": "On alloys and other crystals with few anions or none in our tests, it missed measured formation enthalpies by 0.05 eV per atom and volumes by 1.5% on average. Its competing phases and elements may have used any of our builds. Put on one zero, their energies agreed within 0.13 meV per atom in nine of ten, but about one magnetic run in fifty ended in another state."}, "notes": ["A learned potential took the relaxation's first steps, and DFT finished it. No distortion of lower symmetry was looked for, except any that an order of spins or orbitals brings, so the crystal may be unstable against one.", "The values with spin–orbit coupling rest on a further run, with no atom moved. All the others leave it out. In our tests on six compounds, our DFT code and VASP differed by 0.01 eV per atom on average in the coupling's effect on the formation energy.", "The hull is built from a list of measured and predicted phases of these elements, in the same method. Most of those were relaxed by a learned potential and then loosely by DFT, which in a few left the potential's cell as it was.", "In our tests the cohesive energies of 22 transition metals missed by 0.4 eV per atom on average, and a compound carries its elements' errors in proportion.", "The states at the Fermi level are averaged over about 0.1 eV.", "A label such as Ir1 counts that element's sites, in the structure's order.", "The formation energy is relative to ω-Ti (lower in r²SCAN than its usual form), fcc Ir and hcp Zn.", "Our list of phases has no other structure of this formula, so none was compared."], "values": {"formation_energy_eV_per_atom": -0.41, "energy_above_hull_meV_per_atom": 39, "cohesive_energy_eV_per_atom": 4.98, "band_gap_eV": 0.0, "states_at_fermi_level_per_eV_per_atom": 0.35, "unenhanced_sommerfeld_coefficient_mJ_per_K2_per_mol_of_atoms": 0.84, "density_g_per_cm3": 15.45, "volume_Å3_per_atom": 13.69, "magnetic_order": "none", "formation_energy_with_spin_orbit_eV_per_atom": -0.388, "band_gap_with_spin_orbit_eV": 0.0, "states_at_fermi_level_with_spin_orbit_per_eV_per_atom": 0.41, "dimensions_of_bonding": 3, "is_polar": false, "nearest_neighbours_Å": {"Ir–Zn": 2.59, "Ti–Ir": 2.62}, "neighbours": {"Ti": "8 Ir (4 at 2.62 and 4 at 2.63 Å) and 6 Zn (4 at 2.98 and 2 at 3.02 Å)", "Ir1": "6 Zn (4 at 2.59 and 2 at 2.61 Å), 2 Ti at 2.63 Å and 6 Ir (1 at 2.95, 4 at 3.02 and 1 at 3.08 Å)", "Ir2": "7 Zn at 2.59 to 2.63 Å, 1 Ti at 2.62 Å and 6 Ir at 2.98 to 3.05 Å", "Zn1": "8 Ir (4 at 2.59 and 4 at 2.60 Å), 2 Ti at 3.02 Å and 4 Zn at 3.03 Å", "Zn2": "8 Ir (2 at 2.59, 4 at 2.60 and 2 at 2.61 Å) and 6 Zn (4 at 3.02 and 2 at 3.03 Å)", "Zn3": "8 Ir (2 at 2.59, 4 at 2.62 and 2 at 2.63 Å), 2 Ti at 2.98 Å and 4 Zn at 3.02 Å"}, "lowest_mixture_of_other_formulas": [{"formula": "Ir4Zn9", "space_group": "I4/mmm", "share_of_atoms": 0.433, "formation_energy_eV_per_atom": -0.305, "structure_is_from": "our own calculations"}, {"formula": "TiIr3", "space_group": "Pm-3m", "share_of_atoms": 0.333, "formation_energy_eV_per_atom": -0.782, "structure_is_from": "the Materials Project"}, {"formula": "IrZn", "space_group": "C2/m", "share_of_atoms": 0.233, "formation_energy_eV_per_atom": -0.24, "structure_is_from": "OQMD"}], "energy_above_that_mixture_meV_per_atom": 39}, "structure": {"cell": {"a": 4.263, "b": 6.035, "c": 12.769}, "sites": [["Ti", "2a", 0, 0, 0], ["Ir", "4h", 0, 0.2446, 0.5], ["Ir", "8l", 0, 0.2527, 0.1671], ["Zn", "2d", 0.5, 0, 0.5], ["Zn", "4i", 0, 0, 0.3312], ["Zn", "4j", 0.5, 0, 0.1633]], "relaxed_in": "r²SCAN", "before_relaxation": {"source": "a calculated one from the Alexandria database", "space_group": "Immm", "cell": {"a": 4.294, "b": 6.126, "c": 12.881}, "sites": [["Ti", "2a", 0, 0, 0], ["Ir", "4h", 0, 0.2456, 0.5], ["Ir", "8l", 0, 0.2526, 0.1667], ["Zn", "2d", 0.5, 0, 0.5], ["Zn", "4i", 0, 0, 0.3312], ["Zn", "4j", 0.5, 0, 0.1635]]}}, "notes_on_the_results": {"notes": ["No lower state came from starting with parallel spins."]}, "run_times": {"relaxation_and_ground_state": ["The learned potential PET-MAD, first guess at the structure, which DFT may not use (12 atoms): 18 s on 4 vCPUs (AMD EPYC).", "Our DFT code, r²SCAN single point, 5 runs (12 atoms): from 15 s (192 k-points, light settings) to 48 s (540 k-points) on 4 vCPUs (Intel Xeon), summing to 2.5 min.", "Our DFT code, r²SCAN relaxation (12 atoms, 240 k-points, 4 steps): 12 s on 16 vCPUs (Intel Xeon).", "Our DFT code, r²SCAN single point with band energies (12 atoms, 243 k-points, bands at 210 k-points): 30 s on 16 vCPUs (Intel Xeon).", "Our DFT code, r²SCAN single point with density of states (12 atoms, 135 k-points, 1,080-point k-mesh for the density of states): 17 s on 16 vCPUs (Intel Xeon).", "Our DFT code, r²SCAN+SOC single point with density of states (12 atoms, 135 k-points, 1,080-point k-mesh for the density of states): 49 s on 16 vCPUs (Intel Xeon).", "Together these used 40 vCPU-minutes."]}}